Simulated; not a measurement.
{"formula": "B4C", "space_group": "Cm", "property": "the gap in a hybrid that is tuned to an exact condition in this crystal", "method": {"name": "an optimally tuned hybrid, starting from the crystal as relaxed in r²SCAN", "program": "Our DFT code; Quantum ESPRESSO 7.5 and the patched development version 8.0dev_s227 for the tuning; Wannier90 4.0.3", "run_in": "an optimally tuned hybrid", "in_general": "It is a PBE-based variant of Wing et al.'s hybrid (arXiv:2012.03278). Exact exchange has a share 1/ε∞ at long range. At short range it is tuned until removing an electron from a valence Wannier function costs its level's depth. Elements beyond Ni bring spin–orbit coupling. On 16 simple solids' measured cells, ours missed measured gaps by 0.13 eV on average, 0.4 at worst, allowing for omitted zero-point motion. Quantum ESPRESSO gives the energies, Wannier90 the function, pydefect the images' term and our DFT code the bands. Our own scripts find the share and the function's level and spread, and take spin–orbit coupling and off-mesh edges from a simpler hybrid.", "caveats": ["With r²SCAN's permittivity in place of a hybrid's, this version's gaps lay 0.1 eV under the published method's on average in 16 solids, and 0.3 eV under at most.", "Real boron carbide has mostly B₁₁C icosahedra and C–B–C chains, and is rhombohedral because the C takes different places in different icosahedra. In this ordered monoclinic model it always takes the same."]}, "notes": ["The crystal as relaxed in r²SCAN was calculated, with no atom moved, in a hybrid based on PBE whose share of exact exchange changes smoothly with the distance between electrons, from one value to another, and is half-way at 1.3 Å. That distance, set by a range parameter of 0.2 per bohr, is held fixed. Quantum ESPRESSO and Wannier90 tuned the share, and our DFT code gave the bands."], "values": {"band_gap_by_the_optimally_tuned_hybrid_in_eV": 4.09, "excess_of_the_least_direct_gap_over_the_band_gap_by_the_optimally_tuned_hybrid_in_eV": 0.35, "tuned_share_of_exact_exchange_at_short_range_in_%": 25, "spread_of_the_Wannier_function_that_it's_tuned_on_in_Å²": 1.17}, "structure": {"cell": {"a": 8.753, "b": 5.594, "c": 5.045, "beta": 118.8}, "sites": [["B", "2a", 0, 0, 0], ["B", "2a", 0.1852, 0, 0.6568], ["B", "2a", 0.3834, 0, 0.6312], ["B", "2a", 0.6939, 0, 0.8083], ["B", "4b", 0.0249, 0.1625, 0.324], ["B", "4b", 0.1327, 0.2568, 0.1185], ["B", "4b", 0.2509, 0.2543, 0.5141], ["B", "4b", 0.3566, 0.161, 0.304], ["C", "2a", 0.1965, 0, 0.9944], ["C", "2a", 0.5729, 0, 0.9232], ["C", "2a", 0.8177, 0, 0.701]], "relaxed_in": "r²SCAN", "starting_structure": "a calculated one from the Materials Project"}, "notes_on_the_results": {"notes": ["At long range the share is 14.8%, the inverse of the electronic permittivity, which by perturbation theory in r²SCAN is 6.77, the mean of the principal values 6.65, 6.82 and 6.86.", "The share at short range was tuned on a Wannier function of the topmost isolated valence bands (7.67 per formula unit). Of the functions nearest to B, which make up 81% of the levels near the valence top, it had the highest mean level in a first trial. Its centre is 0.86 Å from B and 0.88 Å from another B, and its spread is 1.17 Å².", "In exact theory, taking an electron out of the highest filled level costs just that level's depth. A solid's bands are too spread out to show whether a hybrid obeys this, so it is asked of the function. In a cell of 90 atoms, with 0.35 eV added for the hole's periodic images, taking the electron out cost 0.09 eV more than the depth at a share of 22%, and 0.03 eV less than the depth at a share of 26%. A straight line through those gives the tuned share, 25.0%. An error of a tenth in the images' term would move that by 1.2 points.", "Band gap in the tuned hybrid, without spin–orbit coupling: 4.09 eV, indirect, from the zone-boundary point k = (1, 0, 0) to the zone-boundary point k = (0, 0, 0.5). The least direct gap is 4.44 eV, at the zone-boundary point k = (1, 0, 0). Here k is in the reciprocal axes of the conventional cell."]}, "run_times": {"this_calculation": ["Our DFT code, r²SCAN DFPT permittivity and Born charges with their ground state (15 atoms, 80 k-points, 96-point k-mesh for the field's response in a reduced basis): 98 s on 16 vCPUs (Intel Xeon).", "pydefect, image-charge correction: 2 s on 4 vCPUs (AMD EPYC).", "Our DFT code, PBE-based global hybrid single point with band energies (15 atoms, 60 k-points, bands at 4 k-points): 16 s on 16 vCPUs (Intel Xeon).", "Our DFT code, range-separated hybrid single point (15 atoms, 60 k-points): 9 s on 16 vCPUs (Intel Xeon)."]}}